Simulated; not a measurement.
{"formula": "LiScTiO4", "space_group": "Imma", "property": "relaxed structure and formation energy", "method": {"name": "r²SCAN", "program": "dft", "known_error": "On oxides and halides in our tests, it missed measured formation enthalpies by 0.07 eV per atom and volumes by 1% on average. Its competing phases and elements may have used any of our builds. Put on one zero, their energies agreed within 0.13 meV per atom in nine of ten, but about one magnetic run in fifty ended in another state."}, "notes": ["A learned potential took the relaxation's first steps, and DFT finished it. No distortion of lower symmetry was looked for, except any that an order of spins or orbitals brings, so the crystal may be unstable against one.", "The hull is built from a list of measured and predicted phases of these elements, in the same method. Most of those were relaxed by a learned potential and then loosely by DFT, which in a few left the potential's cell as it was.", "In our tests the cohesive energies of 22 transition metals missed by 0.4 eV per atom on average, and a compound carries its elements' errors in proportion.", "A label such as O1 counts that element's sites, in the structure's order.", "The formation energy is relative to bcc Li, hcp Sc (ferromagnetic in r²SCAN, unlike the real metal; the moments lower that metal by about 40 meV per Sc atom), ω-Ti (lower in r²SCAN than its usual form) and O₂ molecules.", "Our list of phases has no other structure of this formula, so none was compared.", "The gap in r²SCAN is typically 20 to 30% too narrow, by our tests."], "structure": {"cell": {"a": 5.932, "b": 6.206, "c": 8.589}, "sites": [["Li", "4e", 0, 0.25, 0.613], ["Sc", "4a", 0, 0, 0], ["Ti", "4c", 0.25, 0.25, 0.25], ["O", "8h", 0, 0.0366, 0.2445], ["O", "8i", 0.2336, 0.25, 0.0232]], "relaxed_in": "r²SCAN", "before_relaxation": {"source": "a calculated one from the Alexandria database", "space_group": "Imma", "cell": {"a": 5.984, "b": 6.258, "c": 8.666}, "sites": [["Li", "4e", 0, 0.25, 0.6152], ["Sc", "4a", 0, 0, 0], ["Ti", "4c", 0.25, 0.25, 0.25], ["O", "8h", 0, 0.036, 0.2446], ["O", "8i", 0.2331, 0.25, 0.0232]]}}, "values": {"formation_energy_eV_per_atom": -3.279, "energy_above_hull_meV_per_atom": 46, "cohesive_energy_eV_per_atom": 6.37, "band_gap_eV": 2.98, "gap_is_direct": true, "least_direct_gap_eV": 2.98, "density_g_per_cm3": 3.44, "volume_Å3_per_atom": 11.29, "magnetic_order": "none", "dimensions_of_bonding": 3, "is_polar": false, "nearest_neighbours_Å": {"Ti–O": 1.95, "Li–O": 1.97, "Sc–O": 2.09}, "neighbours": {"Li": "4 O (2 at 1.97 and 2 at 2.16 Å) [LiO₄ tetrahedron]", "Sc": "6 O (4 at 2.09 and 2 at 2.11 Å) [ScO₆ octahedron, angles 80 to 100°]", "Ti": "6 O (2 at 1.95 and 4 at 1.99 Å) [TiO₆ octahedron, angles 84 to 96°]", "O1": "2 Ti at 1.99 Å, 1 Sc at 2.11 Å and 1 Li at 2.16 Å", "O2": "1 Ti at 1.95 Å, 1 Li at 1.97 Å and 2 Sc at 2.09 Å"}, "shortest_distances_of_other_pairs_Å": {"Ti–Ti": 2.97, "Sc–Ti": 3.04, "Sc–Sc": 3.1, "Li–Ti": 3.45, "Li–Sc": 3.49, "Li–Li": 3.66}, "lowest_mixture_of_other_formulas": [{"formula": "LiScTi2O6", "space_group": "Pmc2_1", "share_of_atoms": 0.476, "formation_energy_eV_per_atom": -3.331, "structure_is_by_analogy": true}, {"formula": "Li2TiO3", "space_group": "C2/c", "share_of_atoms": 0.286, "formation_energy_eV_per_atom": -2.871, "structure_is_from": "the Materials Project"}, {"formula": "Sc2O3", "space_group": "Ia-3", "share_of_atoms": 0.238, "formation_energy_eV_per_atom": -3.857, "structure_is_from": "the Materials Project"}], "energy_above_that_mixture_meV_per_atom": 46}, "notes_on_the_results": {"notes": ["Through its 4 O, Li shares corners with 6 Sc and 6 Ti. Through its 6 O, Sc shares edges with 2 Sc and 4 Ti, and corners with 6 Li. Through its 6 O, Ti shares edges with 4 Sc and 2 Ti, and corners with 6 Li.", "No moments survive from a start with parallel spins.", "The band gap is direct, at Γ."]}, "run_times": {"relaxation_and_ground_state": ["The learned potential PET-MAD, first guess at the structure, which DFT may not use (14 atoms): 18 s on 4 vCPUs (AMD EPYC).", "r²SCAN single point, 2 runs (14 atoms): 16 s (4×4×4 k-mesh, spin-polarised) and 20 s (288 k-points) on 4 vCPUs (Intel Xeon).", "r²SCAN relaxation (14 atoms, 4×4×4 k-mesh, 6 steps): 15 s on 4 vCPUs (Intel Xeon).", "r²SCAN single point with band energies, 2 runs (14 atoms, 4×4×4 k-mesh): 10 s (bands at 4 k-points) and 18 s (bands at 92 k-points) on 4 vCPUs (Intel Xeon).", "Together these used 6.5 vCPU-minutes."]}}